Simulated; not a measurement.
{"formula": "NaNbS2", "space_group": "P6_3/mmc", "property": "infrared spectrum", "method": {"name": "r²SCAN, from the harmonic vibrations at Γ and the Born charges", "program": "dft", "known_error": "In our tests of r²SCAN on 200 measured infrared and Raman lines of 41 crystals, half of the frequencies were within 1.6% and nine in ten within 7%, soft ones worst, but no intensity was compared with a measurement."}, "notes": ["By symmetry, the optical modes are A1g + E1g + 2E2g, seen in Raman spectra alone; 2A2u + 2E1u, seen in infrared spectra alone; and 2B1g + 2B2u + 2E2u, seen in neither.", "Only a few kinds of bond are examined in naming a mode's motion, so it may also stretch others.", "The lines are at their harmonic, transverse frequencies. Stability away from Γ wasn't calculated. Intensities are areas, averaged over directions and for a mole of the formula as it's written. A relative one has the largest as 100, and is null where symmetry forbids the line. Brackets give the direction of the field that is absorbed. Only the main shares of the kinetic energy are given."], "values": {"infrared_active_lines": 4, "strongest_line_cm-1": 236, "its_intensity_km_per_mol": 149, "total_intensity_km_per_mol": 284, "highest_polar_longitudinal_frequency_cm-1": 417, "lines": [{"frequency_cm-1": 55, "symmetry": "E2g", "relative_intensity": null, "raman_active": true, "kinetic_energy": "Nb 62%, S 38%"}, {"frequency_cm-1": 99, "symmetry": "B1g", "relative_intensity": null, "raman_active": false, "kinetic_energy": "Nb 64%, S 36%"}, {"frequency_cm-1": 132, "symmetry": "E2u", "relative_intensity": null, "raman_active": false, "kinetic_energy": "Na 95%"}, {"frequency_cm-1": 149, "symmetry": "E1u (⊥ c)", "relative_intensity": 49, "raman_active": false, "kinetic_energy": "Na 86%"}, {"frequency_cm-1": 236, "symmetry": "A2u (∥ c)", "relative_intensity": 100, "raman_active": false, "kinetic_energy": "Na 86%"}, {"frequency_cm-1": 239, "symmetry": "B2u", "relative_intensity": null, "raman_active": false, "kinetic_energy": "Na 87%"}, {"frequency_cm-1": 264, "symmetry": "E1g", "relative_intensity": null, "raman_active": true, "kinetic_energy": "S 100%", "motion": "stretches Nb–S"}, {"frequency_cm-1": 268, "symmetry": "E2u", "relative_intensity": null, "raman_active": false, "kinetic_energy": "S 95%"}, {"frequency_cm-1": 344, "symmetry": "E2g", "relative_intensity": null, "raman_active": true, "kinetic_energy": "S 62%, Nb 38%", "motion": "stretches Nb–S"}, {"frequency_cm-1": 345, "symmetry": "E1u (⊥ c)", "relative_intensity": 9, "raman_active": false, "kinetic_energy": "S 62%, Nb 37%", "motion": "stretches Nb–S"}, {"frequency_cm-1": 375, "symmetry": "A1g", "relative_intensity": null, "raman_active": true, "kinetic_energy": "S 100%", "motion": "stretches Nb–S"}, {"frequency_cm-1": 389, "symmetry": "B2u", "relative_intensity": null, "raman_active": false, "kinetic_energy": "S 87%", "motion": "stretches Nb–S"}, {"frequency_cm-1": 408, "symmetry": "A2u (∥ c)", "relative_intensity": 32, "raman_active": false, "kinetic_energy": "S 62%, Nb 37%", "motion": "stretches Nb–S"}, {"frequency_cm-1": 414, "symmetry": "B1g", "relative_intensity": null, "raman_active": false, "kinetic_energy": "S 64%, Nb 36%", "motion": "stretches Nb–S"}]}, "structure": {"cell": {"a": 3.416, "c": 14.148}, "sites": [["Na", "2a", 0, 0, 0], ["Nb", "2b", 0, 0, 0.25], ["S", "4f", "1/3", "2/3", 0.1402]], "relaxed_in": "r²SCAN", "starting_structure": "a measured one from the Crystallography Open Database"}, "ground_state": {"method": "r²SCAN", "program": "dft", "energy_above_hull_meV_per_atom": 0, "magnetic_order": "none"}, "notes_on_the_results": {"notes": ["The Born charges, as means over directions and each element's atoms, are 1.22 for Na, −0.09 for Nb and −0.56 for S. A line's dipole needn't follow from the mean Born charges, since their principal values run from 0.90 to 1.85 for Na and from −0.93 to −0.38 for S.", "The remaining notes are on the crystal's structure and ground state.", "At its size, the gap in r²SCAN is typically 20 to 40% too narrow, by our tests, and can be under half the real one."]}, "run_times": {"this_property": ["r²SCAN DFPT Γ-point phonons, permittivity and Born charges with their ground state (8 atoms, 128 k-points, further k-points of its own for the field's response): 19 s on 16 vCPUs (AMD EPYC)."]}}